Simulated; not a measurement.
{"series": "Capture at the levels of Mo_Si in 3C-SiC", "what_changes": "the charge", "about": "These values are gathered from the members' own records, and the series may have further members that aren't given here. A pair of members is compared in the methods that have both. The methods disagree on it if two put it in opposite orders, each by more than any stated margin, and it's otherwise too close to tell if one is within that margin. Signs are counted likewise. A percentage is null where the mean size is within the margin. Agreement between methods doesn't show that they're right.", "quantities": [{"quantity": "the level above the valence band, in eV", "methods_and_checks": ["DFT, in supercells of 120 to 224 sites, with the screened hybrid HSE06, r²SCAN with 1/ε∞ of exact exchange (DD-r²SCAN), the middle-range hybrid HISS and plain r²SCAN. Each has its own band edges and its own curves, along the line between the two charges' minima. A small v is a vacancy. HSE06's levels passed their lab check, missing 55 measured ones, mostly in Si, Ge and GaN, by 0.13 eV on average (10% of the gap), while HISS's and r²SCAN's failed it. HSE06's differences within a host missed by 0.14 eV, nearly their own mean size, its only three in oxides were about 0.4 eV too shallow, and no gate oxide or silicon nitride was checked."], "members": [{"member": "(+2/+1)", "HSE06": 0.63, "HISS": 0.67, "r²SCAN": 0.39}, {"member": "(+1/0)", "HSE06": 1.27, "DD-r²SCAN": 1.32, "HISS": 1.39, "r²SCAN": 0.93}]}, {"quantity": "the mean of the two charges' relaxation energies, in eV", "methods_and_checks": ["DFT, in supercells of 120 to 224 sites, with the screened hybrid HSE06, r²SCAN with 1/ε∞ of exact exchange (DD-r²SCAN), the middle-range hybrid HISS and plain r²SCAN. Each has its own band edges and its own curves, along the line between the two charges' minima. A small v is a vacancy. These missed their lab check: 20 in HSE06, mostly in GaN, were too large by 0.17 eV on average (53% of their mean), as an offset and not a factor, though changes within a host were good to 28%."], "members": [{"member": "(+2/+1)", "DD-r²SCAN": 0.34, "HISS": 0.37, "r²SCAN": 0.3}, {"member": "(+1/0)", "HISS": 0.36, "r²SCAN": 0.3}]}, {"quantity": "the classical barrier to capturing an electron, in eV, where the level is in the gap and the curves give one under 2.5", "methods_and_checks": ["DFT, in supercells of 120 to 224 sites, with the screened hybrid HSE06, r²SCAN with 1/ε∞ of exact exchange (DD-r²SCAN), the middle-range hybrid HISS and plain r²SCAN. Each has its own band edges and its own curves, along the line between the two charges' minima. A small v is a vacancy. These missed their lab check: half of 16 in HSE06 were 0.12 to 2.3 eV where the measured activation energy is under 0.09, so a high one doesn't show that the real capture is slow."], "members": [{"member": "(+2/+1)", "note": "HSE06's, DD-r²SCAN's, HISS's and r²SCAN's rest on an extended curve."}, {"member": "(+1/0)"}]}, {"quantity": "the classical barrier to capturing a hole, in eV, where the level is in the gap and the curves give one under 2.5", "methods_and_checks": ["DFT, in supercells of 120 to 224 sites, with the screened hybrid HSE06, r²SCAN with 1/ε∞ of exact exchange (DD-r²SCAN), the middle-range hybrid HISS and plain r²SCAN. Each has its own band edges and its own curves, along the line between the two charges' minima. A small v is a vacancy. These missed their lab check: half of 16 in HSE06 were 0.12 to 2.3 eV where the measured activation energy is under 0.09, so a high one doesn't show that the real capture is slow."], "members": [{"member": "(+2/+1)", "HSE06": 0.07, "HISS": 0.06, "r²SCAN": 0.01}, {"member": "(+1/0)", "note": "HSE06's, DD-r²SCAN's, HISS's and r²SCAN's rest on an extended curve."}]}]}